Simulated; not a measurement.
{"material": "amorphous Sb₁₁Ge₈Te₆₉.₇Se₁₁.₃", "family": "chalcogenide glasses", "design": {"Ge": 8, "As": 0, "Sb": 11, "Si": 0, "Ga": 0, "chalcogens": {"Te": 86, "Se": 14}}, "nominal_atomic_percent": {"Sb": 11, "Ge": 8, "Te": 69.66, "Se": 11.34}, "method": "A learned potential (a NEP fitted to r²SCAN-D3) cooled 16 melts of about 400 atoms from 1400 K at 0.5 K/ps in LAMMPS. The melts were cooled under 0.1 GPa, which was then released. The densities and neighbours are the potential's, at 300 K, over the 16 that stayed amorphous. The mean coordination counts an atom's neighbours, which lie within 1.18 times the sum of the covalent radii. The neighbours are counted in the same way. The rest are means over small cells, which the potential quenched faster. r²SCAN-D3 in the DFT code relaxed the atoms without spin, in a cell whose volume the potential had set, and HSE06 was run on the result. A gap lies between a cell's highest filled and lowest empty levels at Γ. The gap without tail states leaves about four orbitals per hundred atoms out of each band. The formation energy is from the elements' crystals, with no correction. The quench is many orders of magnitude faster than any real melt's, and the glass has no hydrogen or pores, so a deposited film may be denser or lighter. This composition may crystallise or unmix when it is really melted. In tests r²SCAN-D3 lowered the potential's resting cells by 20 to 75 meV/atom, so the potential's structures are approximate.", "check_against_measurements": {"summary": "This method's density was compared with 44 bulk chalcogenide glasses. It was 5% low on average and 12% low at worst, and a change between any two was off by 4.4% (root mean square). Between like glasses of one series it did no better than keeping the volume of an atom constant. The error follows the composition, for a reason that is unchecked. Ge–As–Se glasses with at most 25% Ge and at least 60% Se were 6 to 10% too light and GeS₂ 12%, while selenides with 33 to 40% Ge were within 2%, glasses with Ga within about 3%, and tellurides 0 to 5% too light. The number density is the same quantity over the known mean mass, so it has the same errors. No deposited film was compared, and nor was any gap, formation energy or coordination number.", "properties": {"density": {"bar": "met", "least_change_taken_as_resolved": "13%"}, "number density": {"bar": "met", "least_change_taken_as_resolved": "13%"}}}, "density_g_per_cm3": {"mean": 5.584, "standard_error": 0.008}, "atoms_per_nm3": {"mean": 28.732, "standard_error": 0.042}, "mean_coordination": {"mean": 2.631, "standard_error": 0.013}, "formation_energy_ev_per_atom": {"mean": 0.029, "standard_error": 0.002}, "r2scan_gap_ev": {"mean": 0.285, "standard_error": 0.018}, "r2scan_gap_without_tail_states_ev": {"mean": 0.928, "standard_error": 0.031}, "hse06_gap_ev": {"mean": 0.42, "standard_error": 0.027}, "hse06_gap_without_tail_states_ev": {"mean": 1.235, "standard_error": 0.041}, "each_glass_density_g_per_cm3": [5.645, 5.566, 5.547, 5.606, 5.551, 5.556, 5.594, 5.565, 5.603, 5.566, 5.592, 5.597, 5.56, 5.657, 5.594, 5.552], "neighbours": {"Ge": {"Ge": {"number": 0.039, "distance_angstrom": 2.541}, "Sb": {"number": 0.012, "distance_angstrom": 2.688}, "Se": {"number": 1.477, "distance_angstrom": 2.397}, "Te": {"number": 2.449, "distance_angstrom": 2.655}}, "Sb": {"Ge": {"number": 0.009, "distance_angstrom": 2.688}, "Se": {"number": 0.898, "distance_angstrom": 2.673}, "Te": {"number": 2.757, "distance_angstrom": 2.971}}, "Se": {"Ge": {"number": 1.043, "distance_angstrom": 2.397}, "Sb": {"number": 0.872, "distance_angstrom": 2.673}, "Te": {"number": 0.141, "distance_angstrom": 2.646}}, "Te": {"Ge": {"number": 0.281, "distance_angstrom": 2.655}, "Sb": {"number": 0.436, "distance_angstrom": 2.971}, "Se": {"number": 0.023, "distance_angstrom": 2.646}, "Te": {"number": 1.667, "distance_angstrom": 2.913}}}, "small_cells": {"asked": 6, "relaxed": 6, "with_hse06": 6, "whose_relaxation_ended_early": 0, "with_crystalline_order": 0}, "run_times": ["a learned potential's quench at 0.5 K/ps in LAMMPS, 4 melts to a run, 4 runs (399 to 401 atoms): 4,195 to 4,551 s each on 4 vCPUs (AMD EPYC).", "a learned potential's quench of 6 small cells in LAMMPS (77 atoms): 323 s on 4 vCPUs (AMD EPYC).", "r²SCAN-D3 relaxation, 6 runs (77 to 81 atoms): 315 to 633 s each on 16 vCPUs (Intel Xeon).", "r²SCAN-D3 single point, 6 runs (77 to 81 atoms): 15 to 26 s each on 16 vCPUs (Intel Xeon).", "HSE06 single point, 6 runs (77 to 81 atoms): 53 to 77 s each on 16 vCPUs (Intel Xeon)."]}